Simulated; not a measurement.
{"formula": "SrCaRhSi", "space_group": "R3m", "property": "one free layer's structure and bands, and the energy to peel it off the crystal", "method": {"name": "r²SCAN+rVV10", "program": "dft", "known_error": "Layers with moments or a Hubbard U are all but untested against measurement, and in our tests of r²SCAN+rVV10 on others its exfoliation energies lay within the wide scatter of measurements for three crystals and 35% under the one measurement for a fourth, and of gapless layers only graphene has been compared, whose work function it put 0.3 eV too low."}, "notes": ["Energies are for each Å² that the layer has in the crystal.", "The layer is polar, so its work functions are for its lower face and then its upper one, by the heights in its structure.", "The layer's values leave out spin–orbit coupling.", "r²SCAN can give a metal moments that the real one lacks, so the layer's may be false, and so may the bands that it has with them.", "The layer was relaxed with about 14 Å of vacuum between its images, keeping its symmetry, and wasn't tested for distortions or unstable vibrations. Its cell is converged to about 0.3% by its stress, with any steps made between relaxations in fixed cells.", "The space group and the ground state are the bulk crystal's, as are the sizes of the errors in the later notes, though their warnings about the method hold for the layer too."], "caution": "Some of these results are doubtful; see the notes after them.", "structure": {"free_layer": {"layer_group_in_its_standard_setting": "p3m1", "cell": {"a": 4.199, "b": 4.199, "gamma": 120.0}, "columns": ["element", "x", "y", "height_Å"], "atoms": [["Sr", 0.0, 0.0, -1.917], ["Ca", 0.0, 0.0, 1.917], ["Rh", 0.3333, 0.6667, 0.154], ["Si", 0.6667, 0.3333, 0.139]], "relaxed_in": "r²SCAN+rVV10"}, "bulk_crystal": {"cell": {"a": 4.118, "c": 23.892}, "sites": [["Sr", "3a", 0, 0, 0], ["Ca", "3a", 0, 0, 0.1726], ["Rh", "3a", 0, 0, 0.424], ["Si", "3a", 0, 0, 0.7583]], "relaxed_in": "r²SCAN+rVV10", "starting_structure": "a calculated one from the Alexandria database"}}, "values": {"exfoliation_energy_meV_per_Å2": 49.4, "exfoliation_energy_meV_per_atom": 181, "layer_band_gap_eV": 0.0, "layer_states_at_fermi_level_per_eV_per_atom": 0.75, "layer_work_function_eV": [3.14, 2.83], "layer_step_in_vacuum_level_eV": 0.32, "layer_magnetic_order": "ferromagnetic", "layer_net_moment_μB_per_formula_unit": 0.34, "layer_thickness_between_outermost_nuclei_Å": 3.83, "layer_strain_when_freed_percent": 2.0, "layer_spacing_in_the_crystal_Å": 7.96, "shortest_contact_between_layers_Å": 4.52}, "ground_state": {"method": "r²SCAN+rVV10", "program": "dft", "energy_above_hull_meV_per_atom": 80, "magnetic_order": "none"}, "notes_on_the_results": {"notes": ["Those differ slightly, which adds to the error of any difference between the runs, and can by itself fail a check.", "Unlike the crystal, the free layer has moments, from a start with parallel spins, which alone was tried.", "The shortest contact between the crystal's layers is Sr–Ca, which may be partly a chemical bond, unlike those in the van der Waals crystals of our tests."]}, "run_times": {"this_property": ["r²SCAN+rVV10 single point, 3 runs (4 atoms, 1,764 k-points): 44 to 52 s each on 4 vCPUs (AMD EPYC), summing to 2.4 min.", "r²SCAN+rVV10 single point (4 atoms, 1,764 k-points): 28 s on 16 vCPUs (AMD EPYC).", "r²SCAN+rVV10 single point, 4 runs (4 atoms, cell with vacuum): from 20 s (196 k-points) to 71 s (196 k-points, spin-polarised) on 4 vCPUs (AMD EPYC), summing to 3.8 min.", "r²SCAN+rVV10 relaxation in a fixed cell, 3 runs (4 atoms, 196 k-points, spin-polarised, cell with vacuum): from 88 s (4 steps) to 2.3 min (3 steps) on 16 vCPUs (AMD EPYC), summing to 5.4 min.", "r²SCAN+rVV10 relaxation in a fixed cell, with its SCF unconverged (4 atoms, 196 k-points, spin-polarised, cell with vacuum): 76 s on 16 vCPUs (AMD EPYC).", "r²SCAN+rVV10 single point with band energies (4 atoms, 169 k-points, bands at 115 k-points, spin-polarised, cell with vacuum): 40 s on 16 vCPUs (AMD EPYC).", "Together these used 2.5 vCPU-hours."]}}